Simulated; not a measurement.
{"formula": "Cs4CdSb2Cl12", "space_group": "R-3m", "property": "relaxed structure and formation energy", "method": {"name": "r²SCAN+rVV10", "program": "dft", "known_error": "On compounds with a large volume per atom in our tests, it missed measured formation enthalpies by 0.06 eV per atom and volumes by 1.7% on average. Its competing phases and elements may have used any of our builds. Put on one zero, their energies agreed within 0.13 meV per atom in nine of ten, but about one magnetic run in fifty ended in another state."}, "notes": ["A learned potential took the relaxation's first steps, and DFT finished it. No distortion of lower symmetry was looked for, except any that an order of spins or orbitals brings, so the crystal may be unstable against one.", "The values with spin–orbit coupling rest on a further run, with no atom moved. All the others leave it out.", "The hull is built from a list of measured and predicted phases of these elements, in the same method. Most of those were relaxed by a learned potential and then loosely by DFT, which in a few left the potential's cell as it was.", "A label such as Cs1 counts that element's sites, in the structure's order.", "The formation energy is relative to bcc Cs, hcp Cd, rhombohedral Sb and Cl₂ molecules.", "Our list of phases has no other structure of this formula, so none was compared.", "The gap of a halide in r²SCAN+rVV10 is typically 25 to 35% too narrow, by our tests."], "caution": "Some of these results are doubtful; see the notes after them.", "values": {"formation_energy_eV_per_atom": -1.757, "energy_above_hull_meV_per_atom": 0, "cohesive_energy_eV_per_atom": 3.11, "band_gap_eV": 2.71, "density_g_per_cm3": 3.66, "volume_Å3_per_atom": 31.36, "magnetic_order": "none", "formation_energy_with_spin_orbit_eV_per_atom": -1.753, "band_gap_with_spin_orbit_eV": 2.67, "dimensions_of_bonding": 3, "is_polar": false, "nearest_neighbours_Å": {"Sb–Cl": 2.5, "Cd–Cl": 2.6, "Cs–Cl": 3.68}, "neighbours": {"Cs1": "12 Cl (3 at 3.68, 3 at 3.70 and 6 at 3.75 Å) [CsCl₁₂ cuboctahedron]", "Cs2": "12 Cl (9 at 3.75 and 3 at 3.85 Å) [CsCl₁₂ cuboctahedron]", "Cd": "6 Cl at 2.60 Å [CdCl₆ octahedron]", "Sb": "6 Cl (3 at 2.50 and 3 at 2.82 Å)", "Cl1": "1 Sb at 2.50 Å and 4 Cs (1 at 3.70, 2 at 3.75 and 1 at 3.85 Å)", "Cl2": "1 Cd at 2.60 Å, 1 Sb at 2.82 Å (Cd–Cl–Sb 178°) and 4 Cs (1 at 3.68 and 3 at 3.75 Å)"}, "lowest_mixture_of_other_formulas": [{"formula": "Cs3Sb2Cl9", "space_group": "P-3m1", "share_of_atoms": 0.737, "formation_energy_eV_per_atom": -1.716, "structure_is_from": "the Materials Project"}, {"formula": "CsCdCl3", "space_group": "P6_3/mmc", "share_of_atoms": 0.263, "formation_energy_eV_per_atom": -1.864, "structure_is_from": "the Materials Project"}], "energy_above_that_mixture_meV_per_atom": -2}, "structure": {"cell": {"a": 7.505, "c": 36.646}, "sites": [["Cs", "6c", 0, 0, 0.1237], ["Cs", "6c", 0, 0, 0.3744], ["Cd", "3a", 0, 0, 0], ["Sb", "6c", 0, 0, 0.2446], ["Cl", "18h", 0.1601, 0.8399, 0.2071], ["Cl", "18h", 0.1621, 0.8379, 0.9586]], "relaxed_in": "r²SCAN+rVV10", "before_relaxation": {"source": "a calculated one from the Open Quantum Materials Database", "space_group": "R-3m", "cell": {"a": 7.637, "c": 37.108}, "sites": [["Cs", "6c", 0, 0, 0.1236], ["Cs", "6c", 0, 0, 0.3741], ["Cd", "3a", 0, 0, 0], ["Sb", "6c", 0, 0, 0.2457], ["Cl", "18h", 0.158, 0.842, 0.2081], ["Cl", "18h", 0.1625, 0.8375, 0.9588]]}}, "notes_on_the_results": {"notes": ["Through its 6 Cl, Cd shares corners with 6 Sb. Through its 6 Cl, Sb shares corners with 3 Cd. That count leaves out Cs.", "No moments survive from a start with parallel spins.", "Whether the band gap is direct is left open, since the calculated cell is nearly 2 copies of a smaller one, whose bands it folds together."]}, "run_times": {"relaxation_and_ground_state": ["r²SCAN+rVV10 single point, 3 runs (19 atoms): from 7 s (16 k-points) to 17 s (25 k-points, spin-polarised) on 4 vCPUs (AMD EPYC), summing to 36 s.", "r²SCAN+rVV10 relaxation (19 atoms, 25 k-points, 8 steps): 14 s on 16 vCPUs (AMD EPYC).", "r²SCAN+rVV10 single point with band energies (19 atoms, 25 k-points, bands at 26 k-points): 14 s on 16 vCPUs (AMD EPYC).", "r²SCAN+rVV10 single point with band energies (19 atoms, 25 k-points, bands at 5 k-points): 11 s on 4 vCPUs (AMD EPYC).", "r²SCAN+rVV10+SOC single point with band energies (19 atoms, 16 k-points, bands at 8 k-points): 18 s on 16 vCPUs (AMD EPYC).", "Together these used 15 vCPU-minutes."]}}